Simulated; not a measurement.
{"formula": "Sr2CrNbO6", "space_group": "Fm-3m", "property": "electronic permittivity and Born charges", "method": {"name": "HSE06 perturbation theory, with the ions held, on the structure from r²SCAN+U (U = 1 eV on Cr), in its magnetic order and averaged over that order's domains", "program": "dft", "known_error": "In our tests of HSE06 on 15 magnetic insulators, beside four in which it gave no value or didn't finish, the electronic permittivity was typically 6% from the measured one, and no crystal's mean error was much over 10%, except in two compounds of Eu, whose values were 20 and 51% too high."}, "notes": ["The indices and the reflectance, at normal incidence, hold well below the gap and above the vibrations, and the polarisability is by Clausius and Mossotti's relation.", "Tensors have x along a and y in the plane of a and b, and a Born tensor is that of the atom at its site's listed position, with a row for each direction of the field.", "The remaining notes are on the crystal's structure and ground state.", "In our tests on oxides, the gap in r²SCAN with a U missed measured ones by 0.5 eV on average, and was about as often too wide as too narrow.", "r²SCAN+U can choose the wrong magnetic order, or give one to a crystal that really has none."], "caution": "Some of these results are doubtful; see the notes after them.", "structure": {"cell": {"a": 7.889}, "sites": [["Sr", "8c", 0.25, 0.25, 0.25], ["Cr", "4a", 0, 0, 0], ["Nb", "4b", 0.5, 0.5, 0.5], ["O", "24e", 0.2496, 0, 0]], "relaxed_in": "r²SCAN+U (U = 1 eV on Cr)", "starting_structure": "a calculated one from the Materials Project"}, "values": {"electronic_permittivity": 4.7, "refractive_index": 2.17, "principal_refractive_indices": [2.168, 2.168, 2.168], "birefringence": 0.0, "reflectance_below_the_gap": 0.136, "electronic_polarisability_Å3_per_formula_unit": 16.2, "electronic_permittivity_tensor": [[4.7, 0, 0], [0, 4.7, 0], [0, 0, 4.7]], "born_charges_e": [{"site": "Sr", "mean": 2.57}, {"site": "Cr", "mean": 3.97}, {"site": "Nb", "mean": 7.26}, {"site": "O", "mean": -2.73, "tensor": [[-4.74, 0, 0], [0, -1.72, 0], [0, 0, -1.72]]}]}, "ground_state": {"method": "r²SCAN+U", "program": "dft", "energy_above_hull_meV_per_atom": 0, "magnetic_order": "antiferromagnetic"}, "notes_on_the_results": {"notes": ["The structure's stability wasn't tested in HSE06. In r²SCAN+U a vibration at Γ is imaginary, at 88i cm⁻¹."]}, "run_times": {"this_property": ["HSE06 single point (20 atoms, 36 k-points, spin-polarised): 96 s on 16 vCPUs (Intel Xeon).", "HSE06 DFPT permittivity and Born charges with their ground state (20 atoms, 36 k-points, further k-points of its own for the field's response, spin-polarised): 3.1 min on 32 vCPUs (AMD EPYC).", "Together these used 2.1 vCPU-hours."]}}